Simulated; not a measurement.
{"compound": "Ga(thd)3", "formula": "C33H57GaO6", "g_per_mol": 619.5, "ligands_with_charges_guessed_from_their_bond_lengths": {"thd": "CC(C)(C)C(=O)C=C([O-])C(C)(C)C, bound by 2 O in the start"}, "crystal": "This packing is hypothetical. The start is the measured structure of Sc(thd)3 (at 173 K, Aaron J. Rossini and Robert W. Schurko, 2006, doi:10.1021/ja060477w; COD 4110801), with its Sc replaced by Ga. A real crystal of the compound, if there is one, may pack or join in another way, which would probably make it less volatile. Some of its sites were disordered, and only one of each was kept. As it's used here, it's in C2/c and is made of molecules, with 4 C33H57GaO6 in a primitive cell.", "method": "Plane-wave PAW DFT in VASP 6.6.1, at 520 eV, without spin–orbit coupling. rev-vdW-DF2 relaxed the crystal, with its cell and in its starting symmetry unless a mode at Γ proved clearly unstable, and the free molecule. r²SCAN-D4, r²SCAN+rVV10 and, in all but the dearest crystals, PBE0-D4 are single points on those structures. The compound is taken to stay this crystal and to evaporate whole: melting, other crystal forms, the loss of a ligand and decomposition weren't calculated, so a value doesn't show that it can be sublimed. Each molecule is in a cube that keeps it over 9 Å from its images, with a dipole correction. The crystal's k-mesh is 2×2×1 for its energies, in a primitive cell of 13.3×13.3×22.5 Å, and repeats over at least 10.5 Å for its relaxation. PBE0's exact exchange is cut off at 7 Å in both phases. No larger or smaller molecule was tried in the vapour. Its vibrations weren't calculated, so it has no vapour pressure, and the crystal's stability is untested.", "known_errors": ["In a check against measurements, rev-vdW-DF2 met our marks for enthalpies and temperatures, but missed our mark for changes between like compounds. They're mostly halides, carbonyls, cyclopentadienyls and β-diketonates, with no amide or alkoxide. Some vibrations, single points and gases' shapes were redone after its first scores.", "On 69 measured crystals the enthalpy's mean error was 13% in rev-vdW-DF2, 13% in r²SCAN-D4, 19% in r²SCAN+rVV10 and 11% in PBE0-D4, with biases of +8%, +3%, +17% and +3%. Part of that is the measurements', as two of one compound differ by 13% on average, in the 39 that have several. In rev-vdW-DF2 the change between 92 like pairs was off by 14 kJ/mol (81% of its mean size), with the right sign in 40 of the 53 changes of 10 kJ/mol or more.", "On 29, the kelvins at which a measured pressure is reached were off by 8%, 12%, 8% and 12%, in that order of methods, and the pressures by a mean 1.0, 1.6, 1.0 and 1.7 powers of ten. For the 16 metal-organics, hypothetical packings included, log10 of the calculated pressure over the measured one averaged +1.2, +1.9, +0.1 and +2.4, and 9 M(acac)3's entropies of sublimation were 12 to 20% too high, which r²SCAN+rVV10's high enthalpies offset.", "Hypothetical packings were off by 24% in 25 enthalpies and 15% in 6 temperatures, in rev-vdW-DF2. The worst temperature, ZrBr4's, was off by -44%.", "A second DFT program, our DFT code, repeated 44 early crystals' static energies on the same structures. It differed by a mean 1.5% in r²SCAN+rVV10, but was always lower in rev-vdW-DF2: by 4 to 7% for compounds with carbon, and by up to 18% for halides.", "In small crystals, 680 eV (six tested) or finer grids (five) moved the static energies by 0.6% at most. Another 3 Å on the least vacuum and the mesh's least repeat (eleven) moved them by up to 0.3%, or 2% in SbI3. A larger cell for the vibrations moved six crystals' entropies by up to 1.6%, and their lowest optical modes by up to 7%, but in 39 whose first cell had forces of over 0.04 eV/Å it moved the entropy by up to 6%, and in 17 of those a low mode by 10 to 58%. ", "For a random 30 early molecules of over 35 atoms, a longer search of the gas's shapes, from another seed, gained at most 0.6 kJ/mol (0.3% of the static energy). "], "spin": {"net_unpaired_electrons": "0", "about": "No other spin of the crystal's own molecule was calculated."}, "sublimation": [{"change": "Ga(thd)3, crystal → Ga(thd)3, gas", "static_energy_kJ_per_mol": {"rev-vdW-DF2": 151.3, "r²SCAN-D4": 132.0, "r²SCAN+rVV10": 155.8, "PBE0-D4": 125.1, "range": "30.7 kJ/mol, 22% of their mean size"}, "enthalpy_at_298_K_kJ_per_mol_guessed_as_2RT_less": {"rev-vdW-DF2": 146.3, "r²SCAN-D4": 127.0, "r²SCAN+rVV10": 150.8, "PBE0-D4": 120.1, "range": "30.7 kJ/mol, 23% of their mean size"}}], "parts_of_the_first_static_energy_kJ_per_mol": {"parting_the_rigid_molecules_in_rev-vdW-DF2": 158.7, "their_relaxing_in_the_gas_in_rev-vdW-DF2": -7.4, "the_D4_term_of_r²SCAN-D4": 103.9, "the_D4_term_of_PBE0-D4": 161.1}, "in_rev-vdW-DF2": {"mean_bonds_Å": {"relaxed_crystal": {"Ga–O": 1.978}, "gas": {"Ga–O": 1.971}}, "crystal": {"density_g_per_cm3": 1.141, "short_contacts_between_molecules_Å": {"H···H": 2.06, "C···H": 2.74, "C···C": 3.35, "Ga···C": 4.29}, "space_group": "C2/c", "hall_symbol": "-C 2yc", "cell_Å_and_degrees": [20.165, 17.214, 22.594, 90.0, 113.133, 90.0], "fractional_sites": "Ga 0.5000 0.5549 0.2500; Ga 0.5000 0.0498 0.2500; O 0.4496 0.6315 0.2830; O 0.5809 0.5556 0.3354; O 0.9462 0.9731 0.2747; O 0.4295 0.0528 0.2905; O 0.5589 0.1261 0.3145; O 0.4398 0.9682 0.1917; C 0.5108 0.5965 0.3933; C 0.0000 0.8609 0.2500; C 0.4540 0.6307 0.3417; C 0.5720 0.5632 0.3885; C 0.9504 0.8990 0.2697; C 0.3908 0.7574 0.3316; C 0.8217 0.1321 0.3083; C 0.3987 0.6699 0.4221; C 0.7055 0.5646 0.4502; C 0.6333 0.4422 0.4374; C 0.6263 0.5479 0.5113; C 0.8996 0.8802 0.3531; C 0.9038 0.7652 0.2869; C 0.8195 0.8757 0.2352; C 0.3922 0.6720 0.3522; C 0.6338 0.5308 0.4477; C 0.8944 0.8535 0.2863; C 0.5128 0.0936 0.3934; C 0.5000 0.8558 0.2500; C 0.4463 0.0636 0.3510; C 0.5654 0.1236 0.3736; C 0.4455 0.8939 0.1990; C 0.8147 0.5697 0.3274; C 0.9015 0.5659 0.4426; C 0.3862 0.9488 0.3717; C 0.1257 0.7495 0.4138; C 0.6506 0.1392 0.4919; C 0.6979 0.1345 0.4045; C 0.3134 0.8725 0.1489; C 0.3942 0.7606 0.1507; C 0.3869 0.8754 0.0809; C 0.8878 0.5383 0.3744; C 0.6347 0.1608 0.4217; C 0.3858 0.8490 0.1456; H 0.5089 0.5993 0.4406; H 0.0000 0.7978 0.2500; H 0.4408 0.7878 0.3619; H 0.3451 0.7873 0.3367; H 0.3849 0.7620 0.2813; H 0.7750 0.1635 0.3103; H 0.8194 0.0715 0.3233; H 0.8174 0.1315 0.2583; H 0.4483 0.6990 0.4551; H 0.3980 0.6102 0.4392; H 0.3526 0.7011 0.4254; H 0.7508 0.5364 0.4892; H 0.7087 0.6276 0.4599; H 0.7111 0.5550 0.4043; H 0.6773 0.4151 0.4782; H 0.6405 0.4287 0.3926; H 0.0819 0.9165 0.4341; H 0.6732 0.5239 0.5516; H 0.5775 0.5213 0.5134; H 0.6246 0.6108 0.5196; H 0.8568 0.8520 0.3643; H 0.9522 0.8639 0.3909; H 0.8936 0.9436 0.3546; H 0.8616 0.7376 0.2993; H 0.9564 0.7466 0.3231; H 0.8988 0.7415 0.2400; H 0.7770 0.8470 0.2466; H 0.8138 0.8566 0.1868; H 0.8112 0.9389 0.2342; H 0.0227 0.5967 0.4442; H 0.5000 0.7926 0.2500; H 0.8049 0.5533 0.2777; H 0.8125 0.6335 0.3301; H 0.7710 0.5456 0.3397; H 0.9068 0.6297 0.4467; H 0.9501 0.5397 0.4793; H 0.8555 0.5493 0.4545; H 0.3423 0.9267 0.3846; H 0.4375 0.9239 0.4055; H 0.3770 0.9287 0.3228; H 0.0816 0.7702 0.4270; H 0.1138 0.7674 0.3639; H 0.1759 0.7785 0.4456; H 0.6539 0.0757 0.4990; H 0.1097 0.6620 0.5082; H 0.7030 0.1643 0.5235; H 0.7059 0.0711 0.4101; H 0.7479 0.1634 0.4366; H 0.6878 0.1492 0.3544; H 0.3060 0.9359 0.1452; H 0.2685 0.8447 0.1092; H 0.3110 0.8535 0.1947; H 0.4445 0.7415 0.1469; H 0.3491 0.7337 0.1105; H 0.3935 0.7367 0.1956; H 0.3807 0.9388 0.0752; H 0.3429 0.8469 0.0409; H 0.4383 0.8591 0.0777"}, "gas": {"Ga(thd)3": {"search": "The learned potential OrbMol-v2 relaxed 32 shaken starts, with any groups turned, and no other isomer tried. DFT relaxed the shape that it has in the crystal's start, and the potential's lowest. They ended within 0.3 kJ/mol.", "ligand_atoms_at_bonding_distance": "Ga has 6 O", "dipole_D": 1.43, "structure_Å": "Ga -0.037 0.339 0.147; O -1.298 1.800 -0.189; O -1.248 -0.401 1.514; O 0.962 1.298 1.534; O 1.178 1.053 -1.231; O -0.961 -0.670 -1.288; O 1.164 -1.204 0.475; C -3.204 0.729 0.760; C 2.950 1.614 0.257; C 0.292 -2.695 -1.169; C -2.571 1.711 -0.022; C -2.526 -0.249 1.507; C 2.213 1.589 1.454; C 2.404 1.381 -1.016; C -0.703 -1.857 -1.703; C 1.158 -2.343 -0.119; C -2.827 4.164 -0.345; C -3.105 2.568 -2.275; C -4.878 2.729 -0.506; C -2.930 -2.659 1.910; C -4.791 -1.053 2.411; C -2.731 -1.059 3.844; C 2.046 3.037 3.470; C 4.329 2.335 2.704; C 2.759 0.628 3.662; C 2.567 2.568 -3.190; C 3.203 0.138 -3.004; C 4.699 1.908 -2.041; C -3.059 -2.197 -2.418; C -1.309 -3.729 -3.358; C -1.339 -1.312 -4.031; C 3.585 -2.660 0.310; C 2.221 -4.678 -0.290; C 1.866 -3.548 1.923; C -3.370 2.786 -0.770; C -3.271 -1.241 2.412; C 2.861 1.909 2.807; C 3.242 1.508 -2.296; C -1.590 -2.303 -2.876; C 2.201 -3.327 0.433; H -4.286 0.756 0.825; H 4.000 1.875 0.316; H 0.399 -3.684 -1.599; H -1.746 4.229 -0.529; H -3.008 4.344 0.727; H -3.334 4.957 -0.917; H -3.617 3.348 -2.861; H -3.484 1.586 -2.603; H -2.028 2.610 -2.488; H -5.376 3.536 -1.068; H -5.113 2.871 0.560; H -5.318 1.776 -0.838; H -3.395 -3.410 2.569; H -1.842 -2.816 1.902; H -3.310 -2.816 0.887; H -5.250 -1.799 3.079; H -5.221 -1.197 1.407; H -5.081 -0.056 2.777; H -3.198 -1.797 4.516; H -2.961 -0.051 4.227; H -1.641 -1.197 3.867; H 2.107 3.965 2.879; H 2.445 3.243 4.476; H 0.989 2.752 3.558; H 4.450 3.243 2.093; H 4.715 2.556 3.711; H 4.959 1.538 2.276; H 3.166 0.817 4.668; H 3.333 -0.196 3.207; H 1.711 0.307 3.753; H 3.106 2.646 -4.147; H 2.581 3.557 -2.705; H 1.522 2.295 -3.391; H 3.743 0.198 -3.963; H 2.165 -0.169 -3.197; H 3.684 -0.638 -2.386; H 5.231 1.976 -3.002; H 5.225 1.164 -1.422; H 4.774 2.889 -1.547; H -3.731 -2.424 -3.261; H -3.270 -2.917 -1.609; H -3.279 -1.186 -2.046; H -0.277 -3.842 -3.725; H -1.987 -3.971 -4.192; H -1.482 -4.472 -2.563; H -1.994 -1.557 -4.883; H -0.293 -1.366 -4.375; H -1.543 -0.281 -3.709; H 4.351 -3.300 0.777; H 3.590 -1.678 0.804; H 3.859 -2.517 -0.749; H 2.994 -5.320 0.161; H 2.462 -4.567 -1.359; H 1.258 -5.205 -0.201; H 2.619 -4.209 2.381; H 0.878 -4.022 2.038; H 1.855 -2.591 2.463"}}}, "run_times": ["r²SCAN single point on a molecule, to choose its spin, in VASP (97 atoms): 105 s on 32 vCPUs (AMD EPYC).", "rev-vdW-DF2 relaxation of a crystal and its cell in VASP (388 atoms): 5,088 s on 32 vCPUs (AMD EPYC).", "single points on a crystal, up to r²SCAN+rVV10, in VASP (388 atoms): 2,849 s on 32 vCPUs (AMD EPYC).", "single points on a crystal, up to PBE0, in VASP (388 atoms): 53,846 s on 32 vCPUs (AMD EPYC).", "rev-vdW-DF2 single point on a molecule in its crystal's shape, in VASP, 2 runs (97 atoms): 216 to 225 s each on 32 vCPUs (AMD EPYC, Intel Xeon).", "a search of a molecule's shapes, with the learned potential OrbMol-v2 (97 atoms): 436 s on 8 vCPUs (AMD EPYC).", "rev-vdW-DF2 relaxation of a molecule in VASP, 2 runs (97 atoms): 1,649 to 2,194 s each on 32 vCPUs (AMD EPYC).", "single points on a molecule, up to r²SCAN+rVV10, in VASP (97 atoms): 631 s on 32 vCPUs (AMD EPYC).", "single points on a molecule, up to PBE0, in VASP (97 atoms): 2,436 s on 32 vCPUs (AMD EPYC)."]}